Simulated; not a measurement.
{"compound": "C11H23PSi", "formula": "C11H23PSi", "g_per_mol": 214.4, "smiles": "C[Si](C)(C)P1C2CCCC1CCC2", "crystal": "The start is a measured structure (at 100 K, Jonathan A. Bailey et al., 2014, doi:10.1039/c3cc49000a; COD 7111852). As it's used here, it's in P2_1/c and is made of molecules, with 4 C11H23PSi in a primitive cell.", "method": "Plane-wave PAW DFT in VASP 6.6.1, at 520 eV, without spin–orbit coupling. rev-vdW-DF2 relaxed the crystal, with its cell and in its starting symmetry unless a mode at Γ proved clearly unstable, and the free molecule. r²SCAN-D4, r²SCAN+rVV10 and, in all but the dearest crystals, PBE0-D4 are single points on those structures. The compound is taken to stay this crystal and to evaporate whole: melting, other crystal forms, the loss of a ligand and decomposition weren't calculated, so a value doesn't show that it can be sublimed. Each molecule is in a cube that keeps it over 9 Å from its images, with a dipole correction. The crystal's k-mesh is 3×2×1 for its energies, in a primitive cell of 6.5×9.4×19.4 Å, and repeats over at least 10.5 Å for its relaxation. PBE0's exact exchange is cut off at 7 Å in both phases. No larger or smaller molecule was tried in the vapour. Its vibrations weren't calculated, so it has no vapour pressure, and the crystal's stability is untested.", "known_errors": ["In a check against measurements, rev-vdW-DF2 met our marks for enthalpies and temperatures, but missed our mark for changes between like compounds. They're mostly halides, carbonyls, cyclopentadienyls and β-diketonates, with no amide or alkoxide. Some vibrations, single points and gases' shapes were redone after its first scores.", "On 69 measured crystals the enthalpy's mean error was 13% in rev-vdW-DF2, 13% in r²SCAN-D4, 19% in r²SCAN+rVV10 and 11% in PBE0-D4, with biases of +8%, +3%, +17% and +3%. Part of that is the measurements', as two of one compound differ by 13% on average, in the 39 that have several. In rev-vdW-DF2 the change between 92 like pairs was off by 14 kJ/mol (81% of its mean size), with the right sign in 40 of the 53 changes of 10 kJ/mol or more.", "On 29, the kelvins at which a measured pressure is reached were off by 8%, 12%, 8% and 12%, in that order of methods, and the pressures by a mean 1.0, 1.6, 1.0 and 1.7 powers of ten. For the 16 metal-organics, hypothetical packings included, log10 of the calculated pressure over the measured one averaged +1.2, +1.9, +0.1 and +2.4, and 9 M(acac)3's entropies of sublimation were 12 to 20% too high, which r²SCAN+rVV10's high enthalpies offset.", "Hypothetical packings were off by 24% in 25 enthalpies and 15% in 6 temperatures, in rev-vdW-DF2. The worst temperature, ZrBr4's, was off by -44%.", "A second DFT program, our DFT code, repeated 44 early crystals' static energies on the same structures. It differed by a mean 1.5% in r²SCAN+rVV10, but was always lower in rev-vdW-DF2: by 4 to 7% for compounds with carbon, and by up to 18% for halides.", "In small crystals, 680 eV (six tested) or finer grids (five) moved the static energies by 0.6% at most. Another 3 Å on the least vacuum and the mesh's least repeat (eleven) moved them by up to 0.3%, or 2% in SbI3. A larger cell for the vibrations moved six crystals' entropies by up to 1.6%, and their lowest optical modes by up to 7%, but in 39 whose first cell had forces of over 0.04 eV/Å it moved the entropy by up to 6%, and in 17 of those a low mode by 10 to 58%. ", "For a random 30 early molecules of over 35 atoms, a longer search of the gas's shapes, from another seed, gained at most 0.6 kJ/mol (0.3% of the static energy). "], "spin": {"net_unpaired_electrons": "0", "about": "No other spin of the crystal's own molecule was calculated."}, "sublimation": [{"change": "C11H23PSi, crystal → C11H23PSi, gas", "static_energy_kJ_per_mol": {"rev-vdW-DF2": 104.7, "r²SCAN-D4": 92.1, "r²SCAN+rVV10": 105.0, "PBE0-D4": 89.0, "range": "16.0 kJ/mol, 16% of their mean size"}, "enthalpy_at_298_K_kJ_per_mol_guessed_as_2RT_less": {"rev-vdW-DF2": 99.7, "r²SCAN-D4": 87.1, "r²SCAN+rVV10": 100.0, "PBE0-D4": 84.0, "range": "16.0 kJ/mol, 17% of their mean size"}}], "parts_of_the_first_static_energy_kJ_per_mol": {"parting_the_rigid_molecules_in_rev-vdW-DF2": 106.3, "their_relaxing_in_the_gas_in_rev-vdW-DF2": -1.6, "the_D4_term_of_r²SCAN-D4": 63.8, "the_D4_term_of_PBE0-D4": 104.6}, "in_rev-vdW-DF2": {"mean_bonds_Å": {"measured": {"Si–P": 2.269, "Si–C": 1.878}, "relaxed_crystal": {"Si–P": 2.286, "Si–C": 1.891}, "gas": {"Si–P": 2.278, "Si–C": 1.889}}, "crystal": {"density_g_per_cm3": 1.2, "short_contacts_between_molecules_Å": {"H···H": 2.16, "P···H": 2.93, "C···H": 2.82}, "space_group": "P2_1/c", "hall_symbol": "-P 2ybc", "cell_Å_and_degrees": [6.528, 9.382, 19.373, 90.0, 90.266, 90.0], "fractional_sites": "P 0.2846 0.9253 0.9349; Si 0.3448 0.0067 0.8256; C 0.1965 0.5944 0.8775; C 0.2024 0.6583 0.0350; C 0.4158 0.6533 0.8846; C 0.0229 0.7053 0.8808; C 0.4209 0.7063 0.0162; C 0.0293 0.7598 0.0121; C 0.4513 0.7633 0.9423; C 0.0416 0.8188 0.9378; C 0.2370 0.1931 0.8202; C 0.6344 0.0144 0.8217; C 0.2472 0.9109 0.7462; H 0.1836 0.5364 0.8281; H 0.1715 0.5125 0.9173; H 0.1938 0.6460 0.0917; H 0.1737 0.5508 0.0142; H 0.4628 0.7022 0.8352; H 0.5211 0.5621 0.8928; H 0.0110 0.7604 0.8306; H 0.8764 0.6471 0.8874; H 0.5273 0.6160 0.0251; H 0.4701 0.7920 0.0517; H 0.0246 0.8521 0.0475; H 0.8805 0.7048 0.0185; H 0.6109 0.8015 0.9392; H 0.9134 0.8950 0.9320; H 0.2762 0.2408 0.7699; H 0.2972 0.2632 0.8612; H 0.0684 0.1922 0.8242; H 0.6989 0.0772 0.8648; H 0.6838 0.0638 0.7729; H 0.7026 0.9069 0.8241; H 0.3069 0.9675 0.7004; H 0.0786 0.9136 0.7429; H 0.2966 0.7990 0.7427"}, "gas": {"C11H23PSi": {"search": "The learned potential OrbMol-v2 relaxed 16 shaken starts, with any groups turned, and no other isomer tried. DFT relaxed the shape that it has in the crystal's start, and the potential's lowest. They ended within 0.3 kJ/mol.", "dipole_D": 1.29, "structure_Å": "P 0.544 -0.382 0.759; Si 1.708 1.122 -0.494; C -2.207 0.048 -1.083; C -2.184 -2.007 1.257; C -1.064 -0.871 -1.555; C -1.897 0.976 0.109; C -1.043 -2.587 0.399; C -1.835 -0.738 2.058; C -0.250 -1.571 -0.453; C -1.096 0.368 1.273; C 2.678 2.131 0.771; C 2.890 0.054 -1.506; C 0.869 2.353 -1.662; H -2.521 0.676 -1.935; H -3.086 -0.569 -0.843; H -2.511 -2.786 1.967; H -3.059 -1.810 0.621; H -0.359 -0.292 -2.177; H -1.495 -1.639 -2.226; H -1.345 1.858 -0.254; H -2.858 1.362 0.502; H -1.464 -3.363 -0.268; H -0.323 -3.100 1.060; H -1.206 -1.018 2.921; H -2.770 -0.318 2.474; H 0.571 -2.126 -0.941; H -0.870 1.180 1.988; H 3.273 1.479 1.428; H 2.005 2.725 1.410; H 3.364 2.833 0.267; H 3.418 -0.674 -0.869; H 3.648 0.683 -2.001; H 2.358 -0.507 -2.291; H 1.656 2.890 -2.219; H 0.284 3.106 -1.111; H 0.205 1.876 -2.397"}}}, "run_times": ["r²SCAN single point on a molecule, to choose its spin, in VASP (36 atoms): 52 s on 16 vCPUs (AMD EPYC).", "rev-vdW-DF2 relaxation of a crystal and its cell in VASP (144 atoms): 346 s on 16 vCPUs (AMD EPYC).", "single points on a crystal, up to r²SCAN+rVV10, in VASP (144 atoms): 380 s on 16 vCPUs (AMD EPYC).", "single points on a crystal, up to PBE0, in VASP (144 atoms): 3,602 s on 16 vCPUs (AMD EPYC).", "rev-vdW-DF2 single point on a molecule in its crystal's shape, in VASP (36 atoms): 67 s on 16 vCPUs (AMD EPYC).", "a search of a molecule's shapes, with the learned potential OrbMol-v2 (36 atoms): 40 s on 8 vCPUs (AMD EPYC).", "rev-vdW-DF2 relaxation of a molecule in VASP, 2 runs (36 atoms): 263 to 331 s each on 16 vCPUs (AMD EPYC).", "single points on a molecule, up to r²SCAN+rVV10, in VASP (36 atoms): 317 s on 16 vCPUs (AMD EPYC).", "single points on a molecule, up to PBE0, in VASP (36 atoms): 177 s on 16 vCPUs (AMD EPYC)."]}